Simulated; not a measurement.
{"what": "the Si 2p, Hf 4f and O 1s XPS lines at a defect", "defect": "a vacancy of O", "place": "0.1 Å into the amorphous HfO₂ from interface 2, the first interface of SiO₂ with HfO₂", "stack": "HfO₂/SiO₂ on Si(001)", "series": ["XPS lines: the O vacancy in a stack of HfO₂/SiO₂ on Si(001), by its depth at interface 2, the first interface of SiO₂ with HfO₂"], "model": "The clean cell has 289 atoms and is 10.9 × 10.9 Å in the plane. It repeats 16 Å of Si, 6 Å of amorphous SiO₂, 10 Å of amorphous HfO₂ and 6 Å of amorphous SiO₂, with no vacuum. The cell is a periodic stack of 16 Å of Si(001), at its own r²SCAN lattice in the plane, and 10 Å of amorphous HfO₂, of about 9.5 g/cm³, with 6 Å of amorphous SiO₂ between them on each side. The channel's two faces have 24 Si–O and 4 Si–H bonds, and 2 Si–Si between their own atoms. The film has just enough oxygen to close every shell. The learned potentials NEP89 and PET-MAD melted the film and cooled it over about 160 ps, with restraints that kept the faces' chosen bonds, the layers and a small dipole, and kept it from crystallising. It was chosen from several such quenches for a clean gap and a weak field in the channel, in r²SCAN. r²SCAN made and undid 24 defects in it, to let it settle, and relaxed its atoms and its period. A real interface has many local structures, and this is only one model.", "method": "XPS binding energies by ΔSCF in VASP 6.6.1, with plane waves to 420 eV and PAW potentials, in the screened hybrid HSE06, the meta-GGA r²SCAN and the GGA PBEsol, each self-consistent. A binding energy is the total energy with one core electron taken from one atom, less the ground state's, with the atoms held. The valence electrons relax about the hole. The hole is spherical and has no spin, and the other core electrons are frozen, so there are no multiplets, spin–orbit splittings, satellites or widths. The structures were relaxed beforehand in our DFT code's HSE06. The runs have the one k-point (¼, ¼, ¼). The electron leaves the cell, and the hole's periodic images are removed by this study's own solution of Komsa and Pasquarello's model, with the layers' calculated optical permittivities. That leaves a lone hole at its nearest interface, with the thick layer on each side going on for ever, and with any layer of under 8.5 Å between them as it is. No layer has free carriers. The defect has the lowest form that a search found near its site, from starts that were built by rule or proposed by learned potentials. It's named as it was built, and its bonds show what it became. Only a few of the added and near atoms have a hole. Most near ones were picked for a bond to an added atom or for the largest change of their potential in our DFT code, so they aren't typical. Each charge has the spin that a search for lower electronic states found in our DFT code, and keeps it with the hole. Of the charges that stayed at the defect, those given are up to three that HSE06 has lowest as the Fermi level crosses the gap of Si, with the one at its top, and the neutral one of a bare O vacancy. None under −4 was tried, and those over +4 only for some impurities and added protons. The defect's own images are removed by that model too, with static permittivities, and its cell is lined up with the clean stack at the far atoms. The PAW files are H, Hf_sv_GW, O and Si_GW. VASP's warning from BRMIX comes once, as a charged cell's run starts from neutral atoms' densities, and is harmless there. Where mixing didn't settle, a run went on by direct minimisation, and any error from FEXCP is that first try's.", "known_errors": "Against measurements, this study's HSE06 values (r²SCAN's at metals) were off on average by 0.32 eV (28.4%) in 55 shifts of atoms at interfaces or defects (with the right sign in 50 of the 51 of 0.3 eV or more), 0.33 eV (12.1%) in 16 shifts between layers (with the right sign in 16 of the 16 of 0.3 eV or more) and 0.42 eV (42% of a typical shift of 1 eV) in 38 lines counted from another element's or from a metal's Fermi level. Our marks are 25% with nine right signs in ten for each of the first two groups, and 0.5 eV for the third. By those, the first misses. Without GeO₂'s values, whose miss led us to change Ge's PAW file, the first group was 0.29 eV (26.6%) off, and the first misses. 49 more measured values have no calculated one. A measured peak's assignment to a bonding is itself often inferred, and some were measured on another shell, as Ga's and Ge's 3d. Of the shifts in the first two groups, Si's 36 were 0.20 eV (10.8%) off; O's 12 were 0.50 eV (32.1%) off. As a test of the frozen core, HSE06's shifts between gas molecules were set against all-electron ΔSCF in PySCF: Si 2p was, on average over 5 shifts, 0.26 eV (12%) too large; Hf 4f was, on average over 3 shifts, 0.29 eV (21%) too large; O 1s was, on average over 15 shifts, 0.02 eV (1%) off. In r²SCAN, a cell of twice the area moved six shifts in three clean stacks by up to 0.04 eV (4% of a shift of 1 eV), and a 4 × 4 mesh of k-points by up to 0.01. A shift between two layers includes this model's interface dipole. Its error can only be judged from the band offsets, which have the functional's own error too. In our DFT code's HSE06 its barrier for holes from Si into amorphous SiO₂, as a mean over its interfaces, is 0.61 eV (14%) under the median of 4 laboratories' measurements. In our DFT code's HSE06 its barrier for holes from amorphous HfO₂ into amorphous SiO₂, as a mean over its interfaces, is 0.54 eV (53%) under the median of 2 laboratories' measurements. Over this study's defects the size checks average 0.02, 0.03 and 0.07 eV at charges 0, ±1 and ±2 (about 9, 3 and 6% of the initial-state changes), though far-reaching forms have none. At ±3 and ±4, where few have one, the correction for the defect's images averages 0.4 eV (25%). No higher charge has one, so those are the least sure. ", "notes": ["With the defect in charge +2, a neighbouring O has moved into the vacant site; O158 has moved onto the site of O249; 6 bonds beyond the defect's own atoms have formed or broken, so the changes include a rearrangement of the stack.", "With the defect in charge 0, O163 lies 1.4 Å from its own site in the clean stack; 4 bonds beyond the defect's own atoms have formed or broken, so the changes include a rearrangement of the stack.", "A hole and its periodic images can pull an empty level under the filled ones, and the lowest state then has electrons in that level, which sudden photoemission need not put there. Where that happened or was likely, or the run didn't settle, the value is instead that of the state which direct minimisation reaches from the ground state's orbitals, with no empty bands, of which VASP warns. That is so in HSE06, r²SCAN and PBEsol for Hf283 in the clean stack, Hf176 in the clean stack, Hf136 in the clean stack, Hf230 in the clean stack, Hf230 in charge +2 and Hf230 in charge 0, and in PBEsol for O212 in the clean stack and O142 in the clean stack, and in r²SCAN and PBEsol for O247 in the clean stack, Si269 in charge 0 and O163 in charge 0.", "No value is given where a run didn't converge or gave no result. That is so in HSE06 for Si269 in charge +2 and O262 in charge +2.", "No value is given where the hole pulls an empty level under the filled ones, and draws electrons into it, which sudden photoemission need not do. That is so in r²SCAN and PBEsol for Si269 in charge +2 and O262 in charge +2, and in HSE06, r²SCAN and PBEsol for O163 in charge +2."], "conventions": "A shift is positive where the binding energy is higher, and counts from a layer's mean line in the clean stack: Si 2p from that of the Si, Hf 4f from that of the amorphous HfO₂ and O 1s from that of the amorphous SiO₂ between interfaces 1 and 2. A mean line is that of the layer's regular inner atoms, with their mean initial state and the mean screening of up to three of them. A shift's initial-state part is that of the core's Kohn–Sham level in the ground state, and its final-state part is the rest, which comes from how the hole is screened. Each binding energy is calculated as a difference from the same line in a gas, and put on an absolute scale by the measured Si 2p at 107.3 eV in SiH₄ (as given in Ozaki, arXiv:1607.05544, 2016) and O 1s at 539.9 eV in H₂O (as given in Huang, J. Chem. Theory Comput., 20, 7990, 2024). A shift uses no measured value. The valence edge of Si is its bulk's, at the layer's middle in the clean stack, in each functional's own bands, and a crystal's includes spin–orbit coupling. Its distance from this cell's last filled level is our DFT code's, with r²SCAN's for PBEsol. A measurement from the Fermi level is higher by that level's height over the edge. An IAO charge is an atom's charge in our DFT code's intrinsic atomic orbitals, in HSE06, without the hole. Atoms keep their numbers in the clean stack. A depth counts from the plane that divides two layers, which an interface's own atoms can lie on either side of. Interface 1 is the upper (001) face of Si under SiO₂. Interface 2 is the first interface of SiO₂ with HfO₂. Interface 3 is the second interface of SiO₂ with HfO₂. Interface 4 is the lower (001) face of Si under SiO₂. Added atoms follow the last. A change is an atom's binding energy with the defect, less its own in the clean stack. Places in Å count from the defect's centre, with z across the layers. A size check is what a cell of twice the area, relaxed again, would add to a line's initial-state part, going by the potential at that atom in our DFT code's HSE06. The values don't include it.", "mean_lines_of_the_clean_stack": [{"line": "Si 2p", "layer": "Si", "inner_atoms": 64, "of_which_a_hole_counts_in_the_mean": 1, "shift_eV": "the zero", "Si 2p binding energy from the valence edge of Si, eV": {"HSE06": 99.13, "r²SCAN": 99.28, "PBEsol": 99.59}, "standard_deviation_of_their_initial_state_shifts_in_PBEsol_eV": 0.07, "slope_of_the_layer's_initial_state_shifts_along_z_in_PBEsol_eV_per_nm": 0.03, "part of the line that is screening by the other layers, in the continuum model, eV": 0.02}, {"line": "Si 2p", "layer": "amorphous SiO₂ between interfaces 1 and 2", "inner_atoms": 9, "of_which_a_hole_counts_in_the_mean": 3, "shift_eV": {"HSE06": 3.74, "r²SCAN": 3.83, "PBEsol": 3.45}, "Si 2p binding energy from the valence edge of Si, eV": {"HSE06": 102.87, "r²SCAN": 103.11, "PBEsol": 103.04}, "standard_deviation_of_their_initial_state_shifts_in_PBEsol_eV": 0.21, "slope_of_the_layer's_initial_state_shifts_along_z_in_PBEsol_eV_per_nm": -0.34, "part of the line that is screening by the other layers, in the continuum model, eV": -0.54}, {"line": "O 1s", "layer": "amorphous SiO₂ between interfaces 1 and 2", "inner_atoms": 14, "of_which_a_hole_counts_in_the_mean": 3, "shift_eV": "the zero", "O 1s binding energy from the valence edge of Si, eV": {"HSE06": 531.96, "r²SCAN": 532.28, "PBEsol": 532.44}, "standard_deviation_of_their_initial_state_shifts_in_PBEsol_eV": 0.16, "slope_of_the_layer's_initial_state_shifts_along_z_in_PBEsol_eV_per_nm": -0.34, "part of the line that is screening by the other layers, in the continuum model, eV": -0.54}, {"line": "Hf 4f", "layer": "amorphous HfO₂", "inner_atoms": 13, "of_which_a_hole_counts_in_the_mean": 3, "shift_eV": "the zero", "Hf 4f binding energy from the valence edge of Si, less that of gaseous HfF₄ from the vacuum, eV": {"HSE06": -8.32, "r²SCAN": -8.02, "PBEsol": -7.92}, "standard_deviation_of_their_initial_state_shifts_in_PBEsol_eV": 0.19, "slope_of_the_layer's_initial_state_shifts_along_z_in_PBEsol_eV_per_nm": 0.02, "part of the line that is screening by the other layers, in the continuum model, eV": 0.01}, {"line": "O 1s", "layer": "amorphous HfO₂", "inner_atoms": 27, "of_which_a_hole_counts_in_the_mean": 3, "shift_eV": {"HSE06": -1.33, "r²SCAN": -1.4, "PBEsol": -1.32}, "O 1s binding energy from the valence edge of Si, eV": {"HSE06": 530.63, "r²SCAN": 530.88, "PBEsol": 531.12}, "standard_deviation_of_their_initial_state_shifts_in_PBEsol_eV": 0.23, "slope_of_the_layer's_initial_state_shifts_along_z_in_PBEsol_eV_per_nm": 0.02, "part of the line that is screening by the other layers, in the continuum model, eV": 0.01}, {"line": "Si 2p", "layer": "amorphous SiO₂ between interfaces 3 and 4", "inner_atoms": 8, "of_which_a_hole_counts_in_the_mean": 3, "shift_eV": {"HSE06": 3.92, "r²SCAN": 4.01, "PBEsol": 3.61}, "Si 2p binding energy from the valence edge of Si, eV": {"HSE06": 103.06, "r²SCAN": 103.29, "PBEsol": 103.2}, "standard_deviation_of_their_initial_state_shifts_in_PBEsol_eV": 0.54, "slope_of_the_layer's_initial_state_shifts_along_z_in_PBEsol_eV_per_nm": -0.11, "part of the line that is screening by the other layers, in the continuum model, eV": -0.56}, {"line": "O 1s", "layer": "amorphous SiO₂ between interfaces 3 and 4", "inner_atoms": 16, "of_which_a_hole_counts_in_the_mean": 3, "shift_eV": {"HSE06": 0.06, "r²SCAN": 0.05, "PBEsol": 0.03}, "O 1s binding energy from the valence edge of Si, eV": {"HSE06": 532.02, "r²SCAN": 532.33, "PBEsol": 532.47}, "standard_deviation_of_their_initial_state_shifts_in_PBEsol_eV": 0.33, "slope_of_the_layer's_initial_state_shifts_along_z_in_PBEsol_eV_per_nm": -0.11, "part of the line that is screening by the other layers, in the continuum model, eV": -0.53}], "the_same_atoms_in_the_clean_stack": [{"atom": "Si269", "place": "0.8 Å into the amorphous SiO₂ from interface 2", "bonds_angstrom": {"O163": 1.555, "O242": 1.625, "O249": 1.651, "O252": 1.675}, "iao_charge": 1.76, "Si 2p shift, eV": {"HSE06": 3.54, "r²SCAN": 3.6, "PBEsol": 3.24}, "parts_of_PBEsol's_shift_eV": {"initial_state": 1.37, "final_state": 1.87}}, {"atom": "Hf230", "place": "1.3 Å into the amorphous HfO₂ from interface 2", "bonds_angstrom": {"O265": 2.024, "O130": 2.029, "O277": 2.086, "O249": 2.148, "O139": 2.185, "O158": 2.267, "O252": 2.329}, "iao_charge": 1.52, "Hf 4f shift, eV": {"HSE06": -0.04, "r²SCAN": -0.03, "PBEsol": -0.04}, "parts_of_PBEsol's_shift_eV": {"initial_state": -0.1, "final_state": 0.06}}, {"atom": "O262", "place": "1.6 Å into the amorphous SiO₂ from interface 2", "bonds_angstrom": {"Si189": 1.602, "Si138": 1.631}, "bond_angles_degrees": [137], "iao_charge": -0.92, "O 1s shift, eV": {"HSE06": -0.05, "r²SCAN": -0.07, "PBEsol": -0.07}, "parts_of_PBEsol's_shift_eV": {"initial_state": -0.11, "final_state": 0.04}}, {"atom": "O163", "place": "0.4 Å into the amorphous SiO₂ from interface 2", "bonds_angstrom": {"Si269": 1.555, "Hf216": 1.974}, "bond_angles_degrees": [139], "iao_charge": -0.85, "O 1s shift, eV": {"HSE06": -1.4, "r²SCAN": -1.44, "PBEsol": -1.35}, "parts_of_PBEsol's_shift_eV": {"initial_state": -0.95, "final_state": -0.4}}], "with_the_defect": [{"charge": "+2", "net_spin_moment_mu_B": 0, "Fermi levels at which our DFT code's HSE06 has it lowest of the charges that stayed at the defect, in eV over the valence edge of Si where that layer comes nearest, in a gap of 1.13 eV": [0.0, 0.96], "place": "0.1 Å into the amorphous HfO₂ from interface 2", "new_bonds_angstrom": {"Hf144–O218": 1.96, "O183–Hf253": 2.83, "O262–Si269": 1.75}, "broken_bonds_angstrom": {"Hf123–O218": 3.38, "Hf144–O158": 3.83, "Hf150–O218": 3.89, "O173–Hf208": 2.88}, "atoms_with_a_hole": [{"atom": "Si269", "which": "2.7 Å from the defect's centre", "place": "1.1 Å into the amorphous SiO₂ from interface 2", "bonds_angstrom": {"O163": 1.552, "O242": 1.601, "O252": 1.654, "O262": 1.749}, "iao_charge": 1.77, "size_check_eV": 0.05}, {"atom": "Hf230", "which": "2.2 Å from the defect's centre", "place": "1.3 Å into the amorphous HfO₂ from interface 2", "bonds_angstrom": {"O130": 2.016, "O265": 2.032, "O158": 2.042, "O277": 2.05, "O139": 2.168, "O252": 2.312}, "iao_charge": 1.57, "Hf 4f shift, eV": {"HSE06": 0.37, "r²SCAN": 0.33, "PBEsol": 0.29}, "parts_of_PBEsol's_shift_eV": {"initial_state": 0.19, "final_state": 0.1}, "change_eV": {"HSE06": 0.41, "r²SCAN": 0.36, "PBEsol": 0.34}, "parts_of_PBEsol's_change_eV": {"initial_state": 0.29, "final_state": 0.05}, "size_check_eV": 0.03}, {"atom": "O262", "which": "4.4 Å from the defect's centre", "place": "1.5 Å into the amorphous SiO₂ from interface 2", "bonds_angstrom": {"Si189": 1.742, "Si269": 1.749, "Si138": 1.782}, "bond_angles_degrees": [116, 118, 123], "iao_charge": -0.85, "size_check_eV": 0.04}, {"atom": "O163", "which": "2.3 Å from the defect's centre", "place": "0.1 Å into the amorphous SiO₂ from interface 2", "bonds_angstrom": {"Si269": 1.552, "Hf216": 1.984}, "bond_angles_degrees": [154], "iao_charge": -0.86, "size_check_eV": 0.02}], "near_atoms_angstrom": {"O158": [-0.02, -0.47, 0.57], "Hf230": [-1.73, 0.44, 1.22], "Hf260": [0.35, -2.21, -0.5], "O163": [0.82, 2.14, -0.13], "Hf245": [1.1, -0.57, 2.28], "Si269": [-0.31, 2.42, -1.15], "O190": [-1.49, -1.91, -1.2], "O252": [-1.63, 2.3, -0.16], "O221": [1.51, -1.66, -1.88], "O139": [-2.91, 0.26, -0.6], "O242": [-0.33, 1.63, -2.54], "O265": [-0.61, 0.84, 2.86], "O183": [1.74, -2.26, 1.07], "O264": [3.03, 1.11, 0.13], "O130": [-2.45, -1.34, 1.83], "Si282": [-2.93, -1.21, -1.33], "O284": [2.1, 1.3, 2.65], "O262": [-0.29, 4.13, -1.54]}, "PBEsol's initial-state changes of the near atoms' lines, with no hole, eV": {"O158 1s": 0.18, "Hf230 4f": 0.29, "Hf260 4f": 0.21, "O163 1s": 0.67, "Hf245 4f": 0.14, "Si269 2p": 1.05, "O190 1s": 0.25, "O252 1s": 0.69, "O221 1s": 0.53, "O139 1s": 0.4, "O242 1s": 0.61, "O265 1s": 0.28, "O183 1s": 0.44, "O264 1s": 0.34, "O130 1s": 0.37, "Si282 2p": 0.26, "O284 1s": 0.08}}, {"charge": "0", "net_spin_moment_mu_B": 0, "Fermi levels at which our DFT code's HSE06 has it lowest of the charges that stayed at the defect, in eV over the valence edge of Si where that layer comes nearest, in a gap of 1.13 eV": [0.97, 1.13], "place": "0.1 Å into the amorphous HfO₂ from interface 2", "new_bonds_angstrom": {"O163–Hf230": 2.44, "Hf182–O252": 2.32, "Hf239–O286": 2.22, "Hf260–Si269": 2.8, "O264–Si269": 1.84}, "broken_bonds_angstrom": {"O158–Hf230": 3.43, "O173–Hf208": 2.84, "O200–Hf255": 2.99, "O252–Si269": 4.1}, "atoms_with_a_hole": [{"atom": "Si269", "which": "1.3 Å from the defect's centre", "place": "0.7 Å into the amorphous SiO₂ from interface 2", "bonds_angstrom": {"O163": 1.662, "O242": 1.664, "O264": 1.838, "Hf260": 2.801}, "iao_charge": 1.07, "Si 2p shift, eV": {"HSE06": 2.68, "r²SCAN": 2.66, "PBEsol": 2.44}, "parts_of_PBEsol's_shift_eV": {"initial_state": 1.06, "final_state": 1.38}, "change_eV": {"HSE06": -0.85, "r²SCAN": -0.94, "PBEsol": -0.8}, "parts_of_PBEsol's_change_eV": {"initial_state": -0.31, "final_state": -0.49}}, {"atom": "Hf230", "which": "2.5 Å from the defect's centre", "place": "1.3 Å into the amorphous HfO₂ from interface 2", "bonds_angstrom": {"O265": 1.98, "O277": 2.049, "O252": 2.069, "O139": 2.134, "O130": 2.186, "O163": 2.439}, "iao_charge": 1.59, "Hf 4f shift, eV": {"HSE06": 0.3, "r²SCAN": 0.25, "PBEsol": 0.24}, "parts_of_PBEsol's_shift_eV": {"initial_state": 0.27, "final_state": -0.03}, "change_eV": {"HSE06": 0.34, "r²SCAN": 0.28, "PBEsol": 0.28}, "parts_of_PBEsol's_change_eV": {"initial_state": 0.37, "final_state": -0.09}}, {"atom": "O262", "which": "4.9 Å from the defect's centre", "place": "1.7 Å into the amorphous SiO₂ from interface 2", "bonds_angstrom": {"Si189": 1.598, "Si138": 1.629}, "bond_angles_degrees": [136], "iao_charge": -0.92, "O 1s shift, eV": {"HSE06": -0.09, "r²SCAN": -0.11, "PBEsol": -0.1}, "parts_of_PBEsol's_shift_eV": {"initial_state": -0.18, "final_state": 0.08}, "change_eV": {"HSE06": -0.04, "r²SCAN": -0.04, "PBEsol": -0.03}, "parts_of_PBEsol's_change_eV": {"initial_state": -0.06, "final_state": 0.03}}, {"atom": "O163", "which": "1.7 Å from the defect's centre", "place": "0.4 Å into the amorphous HfO₂ from interface 2", "bonds_angstrom": {"Si269": 1.662, "Hf216": 2.142, "Hf230": 2.439}, "bond_angles_degrees": [105, 114, 133], "iao_charge": -0.89, "O 1s shift, eV": {"HSE06": -1.08, "r²SCAN": -1.14, "PBEsol": -1.08}, "parts_of_PBEsol's_shift_eV": {"initial_state": -0.12, "final_state": -0.96}, "change_eV": {"HSE06": 0.32, "r²SCAN": 0.3, "PBEsol": 0.27}, "parts_of_PBEsol's_change_eV": {"initial_state": 0.82, "final_state": -0.55}}], "near_atoms_angstrom": {"Si269": [0.91, 0.64, -0.71], "O163": [0.22, 1.67, 0.39], "Hf260": [0.38, -2.07, -0.23], "O190": [-1.48, -1.67, -0.97], "Hf230": [-1.93, 0.9, 1.26], "O242": [0.55, 1.15, -2.25], "O158": [-0.32, -2.06, 1.87], "O183": [1.97, -1.72, 1.07], "O264": [2.6, 1.22, -0.27], "O139": [-2.82, 0.57, -0.65], "Hf245": [0.94, -0.67, 2.75], "O265": [-0.74, 0.82, 2.84], "O221": [1.5, -2.08, -1.82], "Si282": [-2.91, -0.99, -1.22], "O130": [-2.59, -1.11, 1.8], "O284": [1.93, 1.18, 2.66], "Hf216": [1.87, 2.7, 1.28], "O262": [-0.38, 4.6, -1.77]}, "PBEsol's initial-state changes of the near atoms' lines, with no hole, eV": {"Si269 2p": -0.31, "O163 1s": 0.82, "Hf260 4f": -0.19, "O190 1s": 0.13, "Hf230 4f": 0.37, "O242 1s": -0.36, "O158 1s": -0.39, "O183 1s": -0.13, "O264 1s": 1.94, "O139 1s": 0.61, "Hf245 4f": 0.05, "O265 1s": 0.13, "O221 1s": -0.19, "Si282 2p": 0.34, "O130 1s": -0.43, "O284 1s": 0.01, "Hf216 4f": 0.47}}], "agreement_of_the_functionals_on_the_changes": {"margin": 0.1, "all methods": {"on_each_atom's_sign": {"agree": 4, "disagree": 0, "too_close_to_tell": 1}, "on_each_pair's_order": {"agree": 7, "disagree": 0, "too_close_to_tell": 3}}, "r²SCAN against HSE06": {"on_each_atom's_sign": {"agree": 4, "disagree": 0, "too_close_to_tell": 1}, "on_each_pair's_order": {"agree": 7, "disagree": 0, "too_close_to_tell": 3}, "mean_difference": -0.044, "mean_absolute_difference_as_percent_of_the_mean_size": 11.2, "mean_absolute_difference_in_changes_between_atoms_as_percent_of_their_mean_size": 7.6}, "PBEsol against HSE06": {"on_each_atom's_sign": {"agree": 4, "disagree": 0, "too_close_to_tell": 1}, "on_each_pair's_order": {"agree": 7, "disagree": 0, "too_close_to_tell": 3}, "mean_difference": -0.024, "mean_absolute_difference_as_percent_of_the_mean_size": 12.2, "mean_absolute_difference_in_changes_between_atoms_as_percent_of_their_mean_size": 10.7}}, "median minutes for one hole on 32 CPUs, with each functional starting from the last one's orbitals": {"PBEsol": 8.6, "r²SCAN": 9.8, "HSE06": 80.6}, "run_times": ["single points of the ground state in VASP, in PBEsol, then r²SCAN, then HSE06, 3 runs (288 to 289 atoms): 4,822 to 5,307 s each on 32 vCPUs (AMD EPYC).", "single points with a core hole in VASP, in PBEsol, then r²SCAN, then HSE06, 25 runs (288 to 289 atoms): 4,092 to 15,198 s each on 32 vCPUs (AMD EPYC, Intel Xeon).", "single points with a core hole and no empty bands in VASP, from PBEsol's ground state, in PBEsol, then r²SCAN, then HSE06, 6 runs (288 to 289 atoms): 18,211 to 26,111 s each on 32 vCPUs (AMD EPYC, Intel Xeon).", "single points with a core hole and no empty bands in VASP, from PBEsol's ground state, in PBEsol, 2 runs (289 atoms): 445 to 463 s each on 32 vCPUs (AMD EPYC).", "single points with a core hole and no empty bands in VASP, from PBEsol's ground state, in PBEsol, then r²SCAN, 4 runs (288 to 289 atoms): 1,082 to 1,989 s each on 32 vCPUs (AMD EPYC, Intel Xeon).", "single points with a core hole in VASP, in PBEsol, then r²SCAN (288 atoms): 3,632 s on 32 vCPUs (AMD EPYC)."]}